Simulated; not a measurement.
{"material": "Pnma PtSi(100) on Fm-3m Co(110)", "family": "joints between two conductors", "design": {"substrate": "Co Fm-3m", "film": "PtSi", "fit": 1}, "method": "One abrupt interface between two stoichiometric slabs in vacuum, at 0 K, with the film strained to the substrate. Indices are on the axes of each space group's standard setting. Each crystal was relaxed beforehand in r²SCAN+rVV10 in VASP. The learned potential PET-MAD ranked its faces and endings, and with D3 chose the arrangement, and but for magnetic metals and some other magnets set the film's thinning and inner displacements and each slab's far face, which DFT holds as they are. r²SCAN+rVV10 in our DFT code (PAW, 480 eV, dipole correction) relaxed up to 6 Å on each side of the interface, and the same atoms of each slab alone, for up to three pairs of endings. The values are those of the pair with the highest work of separation less the cost of its two cuts, which is the potential's less what the bare slabs gain in DFT.", "check_against_measurements": {"summary": "The works were compared with published values for 30 pairs. The 6 pairs of solid elements, whose values rest on estimated surface energies, were 0.27 J/m² off (root mean square), but the 24 of a metal on a carbide, nitride or boride, mostly measured as liquid drops and then raised by 28% (the median by which the solid metals' calculated surface energies exceed their liquids' measured surface tensions), were 1.3 J/m² too high on average, and their differences hardly beat predicting none (1.15 against 1.26 J/m²). The work functions of 41 faces, nearly all of elements, were 0.31 eV off, and 0.11 eV too low on average. Works between other compounds, and the distance, are unchecked. About a fifth of the library was added after this comparison: most of its magnets, ordered alloys and semimetals, every crystal of over 24 atoms, and those with Pr, Nd or a noble gas.", "properties": {"work of separation": {"bar": "missed, with an error in a change of 1.18 J/m², against a bar of 0.45 and 1.44 for predicting no change", "least_change_taken_as_resolved": "1.45 J/m²"}, "contact potential": {"bar": "missed, with an error in a change of 0.41 eV, against a bar of 0.30 and 0.82 for predicting no change", "least_change_taken_as_resolved": "0.45 eV"}}}, "warnings": ["Nothing tests whether the two crystals would react, or whether this interface could be grown. Other faces, endings or oxygen contents can give very different values."], "substrate": {"formula": "Co", "space_group": "Fm-3m", "lattice_lengths_A": [3.502, 3.502, 3.502], "face": "(110)", "cells_in_the_ending": 1, "outer_planes_before_relaxing": "Co, Co at 1.2 Å, Co at 2.5 Å", "bare_work_function_eV": 4.59}, "film": {"formula": "PtSi", "space_group": "Pnma", "lattice_lengths_A": [5.611, 3.606, 5.932], "face": "(100)", "cells_in_the_ending": 1, "outer_planes_before_relaxing": "Si, Pt₂ at 1.0 Å, Si at 2.0 Å, Si at 2.8 Å", "note": "The lattice lengths are the unstrained crystal's, and the bare levels the strained film's.", "bare_work_function_eV": 5.13}, "fit": "2 cells of PtSi(100) on 5 of Co(110), with [010] along [001], in 43.4 Å² and 90 atoms; the film is strained by +4.4% and −2.9% in the plane and −0.4% along its normal", "values": {"work_of_separation_J_per_m2": 4.05, "shortest_distance_across_A": 2.21, "contact_potential_eV": 0.55}, "standard_errors": {}, "definitions": {"work_of_separation_J_per_m2": "The energy to part the interface into two relaxed slabs, with the film still strained.", "shortest_distance_across_A": "The shortest distance between an atom of the substrate and one of the film.", "contact_potential_eV": "The film's work function less the substrate's, on the bare faces that join."}, "search": ["the learned potential PET-MAD, with D3's dispersion, relaxed 32 placings, and has a work of separation of 4.67 J/m² for this one", "PtSi ends, before relaxing and in one cell of its face, in Si, Pt₂ at 1.0 Å, Si at 2.0 Å, Si at 2.8 Å", "the potential has no spin, and was given Ni in place of Co", "in the search, ferromagnetic Co kept its bulk's structure throughout"], "other_endings": [], "bonding": "shortest distance across 2.21 Å (Si–Co, the film's atom first); contacts within 1.17 times their covalent radii and 0.7 Å of both atoms' shortest: Si–Co 25.4 per nm² at 2.21–2.69 Å, Pt–Co 25.4 per nm² at 2.49–3.02 Å", "structure": {"cell_A": [[0.0, 3.502, 0.0], [-12.382, 0.0, 0.0], [0.0, 0.0, 38.4]], "symbols": "Co Co Co Co Co Co Co Co Co Co Co Co Co Co Co Co Co Co Co Co Co Co Co Co Co Co Co Co Co Co Co Co Co Co Co Co Co Co Co Co Co Co Co Co Co Co Co Co Co Co Si Pt Pt Si Si Pt Pt Si Si Pt Pt Si Si Pt Pt Si Si Pt Pt Si Si Pt Pt Si Si Pt Pt Si Si Pt Pt Si Si Pt Pt Si Si Pt Pt Si", "substrate_atoms": 50, "positions_from_the_learned_potential_A": [[-8.67, 1.75, 6.55], [-9.91, 0.0, 7.79], [-8.67, 1.75, 9.02], [-9.91, 0.0, 10.26], [-8.67, 1.75, 11.5], [-9.91, 0.0, 12.74], [-8.67, 1.75, 13.98], [-9.91, 0.0, 15.22], [-8.67, 1.75, 16.45], [-9.91, 0.0, 17.69], [-6.19, 1.75, 6.55], [-7.43, 0.0, 7.79], [-6.19, 1.75, 9.02], [-7.43, 0.0, 10.26], [-6.19, 1.75, 11.5], [-7.43, 0.0, 12.74], [-6.19, 1.75, 13.98], [-7.43, 0.0, 15.22], [-6.19, 1.75, 16.45], [-7.43, 0.0, 17.69], [-3.71, 1.75, 6.55], [-4.95, 0.0, 7.79], [-3.71, 1.75, 9.02], [-4.95, 0.0, 10.26], [-3.71, 1.75, 11.5], [-4.95, 0.0, 12.74], [-3.71, 1.75, 13.98], [-4.95, 0.0, 15.22], [-3.71, 1.75, 16.45], [-4.95, 0.0, 17.69], [-1.24, 1.75, 6.55], [-2.48, 0.0, 7.79], [-1.24, 1.75, 9.02], [-2.48, 0.0, 10.26], [-1.24, 1.75, 11.5], [-2.48, 0.0, 12.74], [-1.24, 1.75, 13.98], [-2.48, 0.0, 15.22], [-1.24, 1.75, 16.45], [-2.48, 0.0, 17.69], [-11.14, 1.75, 6.55], [0.0, 0.0, 7.79], [-11.14, 1.75, 9.02], [0.0, 0.0, 10.26], [-11.14, 1.75, 11.5], [0.0, 0.0, 12.74], [-11.14, 1.75, 13.98], [0.0, 0.0, 15.22], [-11.14, 1.75, 16.45], [0.0, 0.0, 17.69], [-9.67, 3.5, 31.85], [-8.29, 1.75, 31.0], [-5.7, 3.5, 30.88], [-4.38, 1.75, 30.0], [-7.52, 0.01, 29.28], [-8.93, 1.76, 28.16], [-5.18, 0.0, 28.07], [-6.6, 1.75, 27.19], [-9.65, 0.0, 26.37], [-8.24, 1.75, 25.39], [-5.81, 0.0, 25.33], [-4.4, 1.74, 24.34], [-7.5, 3.49, 23.53], [-8.87, 1.74, 22.51], [-5.17, 3.5, 22.63], [-6.69, 1.75, 21.34], [-9.72, 0.0, 20.66], [-8.56, 1.76, 19.52], [-5.77, 0.0, 19.97], [-4.16, 1.75, 18.68], [-3.47, 3.5, 31.85], [-2.1, 1.75, 31.0], [-11.89, 3.5, 30.88], [-10.57, 1.75, 30.0], [-1.33, 0.01, 29.28], [-2.74, 1.76, 28.16], [-11.37, 0.0, 28.07], [-0.41, 1.75, 27.19], [-3.46, 0.0, 26.37], [-2.05, 1.75, 25.39], [-12.0, 0.0, 25.33], [-10.59, 1.74, 24.34], [-1.29, 3.49, 23.61], [-2.68, 1.74, 22.63], [-11.28, 3.5, 22.66], [-0.38, 1.75, 21.66], [-3.45, 3.5, 20.8], [-2.1, 1.75, 19.81], [-12.1, 0.0, 20.09], [-11.06, 1.75, 18.66]], "relaxed_positions_A": [[-8.67, 1.75, 6.55], [-9.91, 0.0, 7.79], [-8.67, 1.75, 9.02], [-9.91, 0.0, 10.26], [-8.67, 1.75, 11.5], [-9.91, -0.0, 12.77], [-8.68, 1.75, 14.04], [-9.9, -0.0, 15.3], [-8.67, 1.75, 16.67], [-9.86, -0.0, 18.07], [-6.19, 1.75, 6.55], [-7.43, 0.0, 7.79], [-6.19, 1.75, 9.02], [-7.43, 0.0, 10.26], [-6.19, 1.75, 11.5], [-7.44, -0.0, 12.77], [-6.22, 1.75, 13.98], [-7.46, -0.0, 15.27], [-6.23, 1.75, 16.41], [-7.4, -0.0, 17.76], [-3.71, 1.75, 6.55], [-4.95, 0.0, 7.79], [-3.71, 1.75, 9.02], [-4.95, 0.0, 10.26], [-3.71, 1.75, 11.5], [-4.96, -0.0, 12.71], [-3.72, 1.75, 13.95], [-4.97, -0.0, 15.12], [-3.73, 1.75, 16.37], [-5.0, -0.0, 17.46], [-1.24, 1.75, 6.55], [-2.48, 0.0, 7.79], [-1.24, 1.75, 9.02], [-2.48, 0.0, 10.26], [-1.24, 1.75, 11.5], [-2.47, -0.0, 12.74], [-1.24, 1.75, 13.97], [-2.48, -0.0, 15.2], [-1.29, 1.75, 16.43], [-2.56, -0.0, 17.66], [-11.14, 1.75, 6.55], [0.0, 0.0, 7.79], [-11.14, 1.75, 9.02], [0.0, 0.0, 10.26], [-11.14, 1.75, 11.5], [0.0, -0.0, 12.73], [-11.14, 1.75, 13.96], [0.01, -0.0, 15.19], [-11.13, 1.75, 16.36], [-0.19, -0.0, 17.6], [-9.64, 3.5, 31.83], [-8.26, 1.75, 30.97], [-5.67, 3.5, 30.85], [-4.36, 1.75, 29.98], [-7.49, 0.01, 29.25], [-8.91, 1.76, 28.13], [-5.15, 0.01, 28.04], [-6.58, 1.76, 27.17], [-9.63, 0.01, 26.34], [-8.21, 1.75, 25.36], [-5.79, 0.0, 25.3], [-4.37, 1.74, 24.32], [-7.47, 3.5, 23.53], [-8.85, 1.75, 22.53], [-5.12, 3.5, 22.58], [-6.59, 1.75, 21.42], [-9.62, -0.0, 20.64], [-8.3, 1.75, 19.66], [-5.75, -0.0, 19.9], [-4.3, 1.75, 18.71], [-3.45, 3.5, 31.83], [-2.07, 1.75, 30.97], [-11.86, 3.5, 30.85], [-10.55, 1.75, 29.98], [-1.3, 0.01, 29.25], [-2.72, 1.76, 28.13], [-11.34, 0.01, 28.04], [-0.38, 1.76, 27.17], [-3.43, 0.01, 26.34], [-2.02, 1.75, 25.36], [-11.98, 0.0, 25.3], [-10.57, 1.74, 24.32], [-1.28, 3.5, 23.58], [-2.67, 1.75, 22.59], [-11.26, 3.5, 22.62], [-0.37, 1.75, 21.61], [-3.42, 3.5, 20.74], [-2.09, 1.75, 19.75], [-12.0, -0.0, 20.02], [-11.25, 1.75, 18.57]], "largest_force_eV_per_A": 0.049}, "run_times": ["structure search with the learned potential PET-MAD and D3 (90 atoms): 112 s on 16 vCPUs (Intel Xeon).", "r²SCAN+rVV10 relaxation of a slab in our DFT code, 3 runs (40 to 90 atoms): 79 to 1,338 s each on 16 vCPUs (AMD EPYC, Intel Xeon).", "r²SCAN+rVV10 single point of a slab in our DFT code (90 atoms): 786 s on 60 vCPUs (AMD EPYC).", "r²SCAN+rVV10 single point of a slab in our DFT code, 2 runs (40 to 50 atoms): 66 to 110 s each on 16 vCPUs (AMD EPYC)."]}